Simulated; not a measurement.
{"property": "migration barrier of a dopant or an impurity", "host": "BN", "host_structure": "hexagonal", "guest": "Co", "defect": "interstitial Co", "charge": 0, "unpaired_electrons": 1, "choice_of_charge": "A rough first look in r²SCAN tried the charges +3, +2, +1 and 0, and set aside +3, for which it had no lowest form that held its carriers. This one was taken as the lowest of the rest over part of the gap. It needn't be the stable one at a given Fermi level.", "definition": "The highest point of the lowest path that was found on which the guest can travel without end in at least one direction, counted from the defect's lowest form (a form is a relaxed local minimum), at a fixed charge and spin. As for diffusion in equilibrium, the path needn't pass through that form, though a guest that starts there has to get out of it first. The guest may take a host atom's site while that atom stays beside it (within 3.3 Å for the lowest form, unless the path has a lower one, and about 4.7 Å on the way, or 0.3 Å more in the larger cell). It leaves out the energy to form the defect, and any trapping at others.", "method": "Plane-wave PAW DFT in our DFT code, on the host's measured lattice (Wyckoff, Crystal Structures, volume 1, 1963), with the supercell fixed and all atoms free, but for one far atom in each layer, whose two coordinates along the layer were fixed to keep the layers in register. Forms were relaxed from many starts and joined by climbing-image elastic bands, in r²SCAN at 420 eV, in 128 sites with one mean-value k-point. The search then went on from its low forms and hops in 432 sites with the Γ point. In all it took 58 relaxations and 89 bands in r²SCAN. r²SCAN's barrier is from single points on the deciding structures, at 520 eV with one mean-value k-point. HSE06's adds to each of those the change from r²SCAN to HSE06 in the 128-site cell, where both relaxed the forms and the bands. HSE06 had no search of its own. The number of unpaired electrons was held, and a path on which it changes could be lower. There is no zero-point, thermal, spin–orbit or added dispersion term.", "known_errors": "Against measured barriers of interstitials, r²SCAN missed 13 in covalent semiconductors, mostly silicon, by 0.11 eV on average (at worst 0.75 too low); 5 of H, Li and He in TiO₂, SnO₂ and In₂O₃ by 0.42 eV on average (at worst 1.15 too low); and 10 loosely measured ones, most in nitrides, by 0.43 eV on average (at worst 1.15 too low). HSE06 did about as well. None was of a halogen or in HfO₂, ZrO₂ or Al₂O₃, and a measured barrier can include trapping or be along a harder direction. The search can miss a lower form or path. A second one, with other random starts and twice the effort, moved 3 of 97 barriers by over 0.1 eV. VASP, on the same structures, came within 0.02 eV of 18 r²SCAN barriers of closed-shell defects in hosts with a gap, on average, and 0.11 at worst.", "migration_barrier_eV": {"r2SCAN": 0.05, "HSE06": 0.04}, "r2SCAN_barrier_is_for_travel": "within the (0 0 1) plane", "directions": {"about": "These are r²SCAN's as relaxed, and those by extent count from form A. Directions and planes are in the conventional cell, and stand for their equivalents, which together may span more dimensions than one path does. All but the lowest had a lighter search, and so are upper bounds.", "r2SCAN_barriers_by_extent_of_travel_eV": {"within the (0 0 1) plane": 0.05}}, "path": {"about": "Structures and energies here are r²SCAN's as relaxed, before the final single points, and energies count from form A. A letter stands for all of a form's copies by symmetry, and a hop may be taken either way. Up to five of the lowest forms are listed, with those on the path. Other atoms than those named may lie well off their sites.", "forms": {"A": {"r2SCAN_energy_eV": 0.0, "is": "Co between the sites. Nearest to the guest are 5 B at 2.04 to 2.50 Å, 2 N at 2.06 to 2.08 Å and 3 N at 2.37 to 2.46 Å."}, "B": {"r2SCAN_energy_eV": 0.02, "is": "Co between the sites. Nearest to the guest are 2 N at 1.95 to 2.12 Å, 2 B at 2.01 to 2.06 Å, 1 B at 2.27 Å and 1 N at 2.35 Å."}, "C": {"r2SCAN_energy_eV": 0.06, "is": "Co between the sites. Nearest to the guest are 2 N at 1.97 to 1.98 Å and 2 B at 2.06 to 2.07 Å."}}, "hops": [{"hop": 1, "between": ["B", "B"], "largest_moves": "Co by 0.7 Å", "r2SCAN_energies_along_it_eV": [0.02, 0.04, 0.05, 0.02, 0.02], "is_the_highest": true, "its_moments_or_occupations_change_on_the_way": true}, {"hop": 2, "between": ["B", "B"], "largest_moves": "Co by 0.7 Å", "r2SCAN_energies_along_it_eV": [0.02, 0.03, 0.05, 0.03, 0.02]}], "a_sequence_of_hops_that_repeats": [1, 2], "at_the_highest_saddle": "Nearest to the guest are 2 N at 1.93 to 2.06 Å and 2 B at 2.02 to 2.09 Å.", "r2SCAN_top_of_the_lowest_path_found_that_passes_through_A_as_relaxed_eV": 0.07}, "r2SCAN_as_relaxed_by_sites_in_the_supercell_eV": {"128": 0.07, "432": 0.05, "128, for the larger cell's form and saddle": 0.07}, "structures": {"about": "The cells are the host's measured ones. The atoms are those within 4.5 Å of the guest, in Å from it, as r²SCAN relaxed them. The saddle needn't lie beside the lowest form.", "space_group": "P6_3/mmc (194)", "conventional_cell_ang": [[2.504, 0.0, 0.0], [-1.252, 2.169, 0.0], [0.0, 0.0, 6.661]], "supercell_ang": [[15.024, 0.0, 0.0], [-7.512, 13.011, 0.0], [0.0, 0.0, 19.983]], "lowest_form": ["Co 0.00 0.00 0.00", "B 0.24 -1.12 1.69", "B -1.06 -0.34 -1.72", "N -1.03 -0.38 1.74", "N 0.22 -1.07 -1.77", "B -1.05 1.07 1.67", "N 1.50 -0.38 1.80", "B 1.49 -0.36 -1.81", "N 0.23 1.78 1.63", "N -1.04 1.11 -1.93", "B 1.50 1.06 1.70", "N 1.48 1.09 -1.87", "B 0.21 1.83 -1.89", "B -2.29 -1.11 1.65", "B 0.22 -2.53 -1.72", "N 0.23 -2.57 1.72", "N -2.31 -1.08 -1.79", "N -2.29 1.80 1.65", "B 2.75 -1.11 1.72", "N 2.73 -1.08 -1.78", "B -2.29 1.82 -1.85", "B 0.22 3.23 1.59", "N 2.74 1.79 1.64", "B 2.73 1.82 -1.81", "N 0.22 3.27 -1.84", "N -2.28 -2.55 1.64", "N -1.04 -3.24 -1.72", "B -1.02 -3.28 1.67", "B -2.30 -2.52 -1.75", "N -3.53 -0.38 1.62", "N 1.47 -3.25 -1.72", "B 1.48 -3.28 1.69", "B -3.55 -0.36 -1.79", "B -3.54 1.07 1.62", "N 2.74 -2.55 1.68", "B 2.73 -2.53 -1.74", "N -3.54 1.09 -1.80", "B -2.29 3.24 1.60", "N 3.99 -0.38 1.65", "B 3.98 -0.36 -1.77", "N -1.03 3.95 1.58", "N -2.29 3.27 -1.81", "B 3.99 1.07 1.64", "N 3.98 1.09 -1.77", "B -1.04 3.99 -1.81"], "highest_saddle": ["Co 0.00 0.00 0.00", "N 0.39 -0.14 -1.89", "B 0.46 -0.14 1.96", "N -0.81 0.58 1.80", "B -0.89 0.60 -1.79", "B 0.39 -1.59 -1.78", "B 1.65 0.60 -1.75", "N 0.43 -1.59 1.87", "N 1.71 0.59 1.99", "B -2.08 -0.15 1.71", "B -0.82 2.04 1.74", "N -2.14 -0.14 -1.93", "N -0.87 2.06 -1.86", "B -0.83 -2.32 1.78", "N -0.87 -2.31 -1.82", "N -2.08 -1.59 1.76", "N 1.64 2.04 -1.77", "B 1.69 2.03 1.85", "B -2.13 -1.58 -1.86", "N 0.44 2.75 1.78", "N 1.65 -2.31 -1.73", "B 0.39 2.77 -1.81", "N 2.90 -0.13 -1.71", "B 1.69 -2.32 1.80", "B 2.95 -0.14 1.86", "B 2.90 -1.58 -1.71", "N -3.32 0.58 1.64", "N 2.93 -1.59 1.80", "N -2.07 2.75 1.66", "B -3.38 0.58 -1.84", "B -2.12 2.77 -1.81", "N -0.83 -3.76 1.71", "B -3.32 2.02 1.64", "B -0.87 -3.75 -1.75", "N -3.37 2.04 -1.79", "B 2.90 2.76 -1.72", "B -3.33 -2.31 1.69", "N 2.94 2.76 1.76", "B 1.64 -3.75 -1.71", "N 1.68 -3.76 1.71", "N -3.37 -2.31 -1.79"]}, "warnings_in_any_run_including_those_set_aside": {"cutoff_below_recommended": "The cutoff of 420 eV is below the recommended 500 eV.", "changed_orbitals": "An atom's p, d or f electrons moved to other orbitals or atoms between two SCF runs.", "changed_spin": "The magnetic moment of an atom or the cell changed by 0.3 Bohr magnetons between two SCF runs.", "lost_moment": "An atom or the cell lost its initial magnetic moment.", "neb_electronic_states": "The barrier may be based on energies from two different electronic states.", "neb_end_point": "The last end point has a residual force of 0.259 eV/Å, so the barrier from this end point is underestimated.", "barrier_in_doubt": "The path is highest at an end point, so it has no barrier, to the accuracy of force_tolerance."}, "run_times": ["a first look at one charge, with several r²SCAN relaxations side by side, in our DFT code (129 atoms): 347 s on 16 vCPUs (AMD EPYC).", "a stretch of the search, which is many r²SCAN relaxations and elastic bands, in our DFT code, 6 runs (129 atoms): 3,143 to 7,548 s each on 16 vCPUs (AMD EPYC).", "r²SCAN single point, in our DFT code, 2 runs (129 atoms): 18 to 24 s each on 16 vCPUs (AMD EPYC).", "a stretch of the search, which is many r²SCAN relaxations and elastic bands, in our DFT code, 4 runs (433 atoms): 6,325 to 8,046 s each on 32 vCPUs (AMD EPYC).", "r²SCAN single point, at the higher cutoff and on the finer mesh, in our DFT code, 7 runs (433 atoms): 187 to 358 s each on 16 vCPUs (AMD EPYC).", "relaxations in r²SCAN and then in HSE06, in our DFT code, 3 runs (129 atoms): 314 to 498 s each on 16 vCPUs (AMD EPYC).", "elastic bands in r²SCAN and then in HSE06, with their ends' relaxations, in our DFT code, 4 runs (129 atoms): 1,718 to 4,357 s each on 16 vCPUs (AMD EPYC).", "HSE06 single point, in our DFT code (129 atoms): 172 s on 16 vCPUs (AMD EPYC)."]}